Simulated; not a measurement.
{"molecule": "TiF2Cl2", "what": "How dichlorodifluorotitanium ionises, takes up an electron and breaks into ions, in the gas", "formula": "Cl2F2Ti", "about": "Each species is calculated as one molecule in vacuum, in its lowest form found. Molecules are chosen to fill series, and some have never been made.", "series": ["The ions of MF2Cl2, in the gas", "The ions of TiCl2X2, in the gas", "The ions of TiF2X2, in the gas", "The ions of TiFₙCl2, in the gas", "The ions of TiF₄₋ₙClₙ, in the gas", "The ions of TiF2Clₙ, in the gas", "Ions by the loss of F from MF2Cl2, in the gas", "Ions by the loss of X from TiCl2X2, in the gas", "Ions by the loss of F from TiF2X2, in the gas", "Ions by the loss of F from TiF₄₋ₙClₙ, in the gas", "Ions by the loss of F from TiF2Clₙ, in the gas", "Ions by the loss of Cl from MF2Cl2, in the gas", "Ions by the loss of Cl from TiCl2X2, in the gas", "Ions by the loss of X from TiF2X2, in the gas", "Ions by the loss of Cl from TiFₙCl2, in the gas", "Ions by the loss of Cl from TiF₄₋ₙClₙ, in the gas"], "method": {"program": "PySCF 2.15.1, with density fitting. Our own code converges most of its orbitals, by direct minimisation, moves the atoms, and does some of its sums in a faster order.", "structures": "Relaxed in ωB97X-D3(BJ) and def2-TZVP (def2-SVP on C and H past 12 atoms), with core potentials beyond Kr, and with diffuse s and p functions for an anion. Differences of its forces gave the harmonic vibrations. Hirshfeld's charges and spins rest on spherical, spin-restricted Hartree–Fock atoms in their ground configurations, with fractional fillings.", "search": "A neutral's shapes, conformers and spins were searched with the learned potential OrbMol-v2, and then with DFT. Each ion was relaxed in its likely spins, first in def2-SVP, from the neutral's structure, from forms that the potential proposed and, with up to 8 atoms, from stretched and bent ones. It's the lowest form that any start reached, even if its bonds changed. Other isomers weren't searched for, and may lie lower.", "energies": "Differences of single points on those structures, with all electrons and scalar relativity (X2C), in x2c-TZVPPall with diffuse s, p and d functions (on H, x2c-TZVPall with a diffuse s). Each electronic state is the lowest found in ωB97X-D3(BJ), and the other methods start from it. Open shells are unrestricted, and so is a singlet where that was found to lower it. The main method is ωB97M-V, whose VV10 term is added after convergence, and B2GP-PLYP is a double hybrid. Each species has the spin that is lowest in ωB97M-V, unless all three other functionals put another lower. PBE0, and r²SCAN more so, tend to spread a hole or an extra electron too widely, which makes such ions too stable. An anion counts only if it holds its electron, in ωB97M-V and at its own structure, since the energy of one that doesn't depends on the basis.", "CCSD(T)": "On BHandHLYP's determinant of the same state, in x2c-QZVPPall with diffuse s to f functions (on H, x2c-TZVPPall with diffuse s and p). The empty orbitals are cut to the natural ones with fillings over about 10⁻⁴, and MP2 adds the rest. The valence is correlated, with the outer core of groups 1 to 12 and the filled d shell of groups 13 and 14. It isn't extrapolated to a complete basis.", "shared_terms": "Every method's value includes the same spin–orbit shift, from two-component X2C with Boettger's screening, in a split-valence basis, with 30% exact and 70% non-collinear Slater exchange, whose spin part is scaled where a transition metal's spin would otherwise change. In tests that scaling itself lowered a state by up to 0.14 eV (2% of an ionisation energy), and which states had it isn't recorded. The shift can also miss much of a degenerate level's lowering, which matters most in small radicals of heavy metals. Adiabatic values and thresholds are for 0 K, with the same unscaled zero-point energies. Vertical ones have none. An affinity is positive where the anion lies below the neutral.", "neutrals_whose_search_was_refined_in_PBE0-D3(BJ)_in_dft": ["TiF2Cl2", "TiFCl2", "TiF2Cl"]}, "checks_against_measurements": ["On 24 measured vertical ionisation energies of transition metals' compounds (d⁰ and d¹⁰ halides and oxides, metallocenes and two carbonyls), ωB97M-V is off by a mean of 0.22 eV (2.3%), which passes the limit of 5% that was set beforehand, as do its trends. Its mean signed error is -0.7%, and its largest is 0.64 eV. Its differences between related molecules are 32% off, and 27 of the 30 that are clearly not zero have the right sign. The other methods' mean errors are PBE0-D3(BJ) 3.5% on 24, r²SCAN-D4 4.2% on 24, B2GP-PLYP-D3(BJ) 4.2% on 24, CCSD(T) 1.6% on 16.", "On 23 measured adiabatic ionisation energies of transition metals' compounds (small oxides, carbonyls, Cp compounds and three monofluorides), ωB97M-V is off by a mean of 0.22 eV (2.9%), which passes the limit of 5% that was set beforehand, as do its trends. It had no case like this one, so this counts as unchecked.", "On 36 measured adiabatic electron affinities of transition metals' compounds (mostly oxides and carbonyls, with only two halides), ωB97M-V is off by a mean of 0.20 eV (9.8%), which passes the limit of 12% that was set beforehand, as do its trends. It had no case like this one, so this counts as unchecked.", "On 14 measured vertical detachment energies (two thirds of them of metal halides' closed-shell anions), ωB97M-V is off by a mean of 0.13 eV (2.7%), but that is too few to judge. It gave no value for 1 more. Its mean signed error is -2.0%, and its largest is 0.22 eV. Its differences between related molecules are 17% off, and 5 of the 5 that are clearly not zero have the right sign. The other methods' mean errors are PBE0-D3(BJ) 11.1% on 14, r²SCAN-D4 15.0% on 14, B2GP-PLYP-D3(BJ) 5.4% on 14, CCSD(T) 1.2% on 14.", "On 16 measured thresholds of dissociative ionisation (of halomethanes, three hydrides and three carbonyls), ωB97M-V is off by a mean of 0.25 eV (2.1%), which passes the limit of 3% that was set beforehand, as do its trends. It had no case like this one, so this counts as unchecked.", "Vertical affinities and the other thresholds have no check of their own."], "check_of_the_search": "120 of these molecules, of up to 25 atoms, were drawn at random and calculated again from other starts, with twice the search. Of 63 main-group ones, 59 kept their ionisation energies and adiabatic affinity within 0.05 eV (about 0.5% of an ionisation energy), and in 1 a value changed by over 0.2 eV or only one search found the ion. Of 57 with a transition metal, 54 kept their ionisation energies and adiabatic affinity within 0.05 eV (about 0.5% of an ionisation energy), and in none a value changed by over 0.2 eV or only one search found the ion.", "check_in_a_second_code": "Psi4 1.11 repeated ωB97M-V's single points for 56 small molecules drawn at random, from its own first guess and with no search for the electronic state. Of 99 adiabatic ionisation energies and affinities, 88 agree within 0.02 eV (about 0.2% of an ionisation energy, or 1% of an affinity), and 9 differ by over 0.1 eV. In 8 of those Psi4's total energies are the higher, as they would be if it stopped in a higher state. The median difference is 0.3 meV. ", "doubts": ["Some of these results are doubtful; see the notes after them."], "ionisation": {"vertical_ionisation_energy": {"eV": {"ωB97M-V": 12.25, "PBE0-D3(BJ)": 11.98, "r²SCAN-D4": 11.81, "B2GP-PLYP-D3(BJ)": 12.19, "CCSD(T)": 12.27}, "agreement": "They agree on its sign, and span 0.46 eV (4% of ωB97M-V's).", "of_which_eV": {"spin–orbit": -0.01}}, "adiabatic_ionisation_energy": {"eV": {"ωB97M-V": 11.59, "PBE0-D3(BJ)": 11.43, "r²SCAN-D4": 11.4, "B2GP-PLYP-D3(BJ)": 11.61, "CCSD(T)": 11.7}, "agreement": "They agree on its sign, and span 0.30 eV (3% of ωB97M-V's).", "of_which_eV": {"zero-point": -0.01, "spin–orbit": 0.0}}, "the_ion's_relaxation_from_the_neutral's_structure_in_ωB97M-V_eV": -0.66, "the_orbital_that_is_emptied_in_ωB97M-V": {"percent_on": {"Cl 3p": 97}, "rms_radius_Å": 2.1, "without_that_electron_it_is_a": "doublet"}}, "attachment": {"vertical_electron_affinity": {"eV": {"ωB97M-V": 1.89, "PBE0-D3(BJ)": 1.73, "r²SCAN-D4": 1.3, "B2GP-PLYP-D3(BJ)": 1.64, "CCSD(T)": 1.72}, "agreement": "They agree on its sign, and span 0.59 eV (31% of ωB97M-V's).", "of_which_eV": {"spin–orbit": 0.0}}, "adiabatic_electron_affinity": {"eV": {"ωB97M-V": 2.67, "PBE0-D3(BJ)": 2.42, "r²SCAN-D4": 2.0, "B2GP-PLYP-D3(BJ)": 2.39, "CCSD(T)": 2.43}, "agreement": "They agree on its sign, and span 0.67 eV (25% of ωB97M-V's).", "of_which_eV": {"zero-point": 0.04, "spin–orbit": 0.0}}, "anion's_vertical_detachment_energy": {"eV": {"ωB97M-V": 3.32, "PBE0-D3(BJ)": 3.08, "r²SCAN-D4": 2.55, "B2GP-PLYP-D3(BJ)": 2.99, "CCSD(T)": 3.08}, "agreement": "They agree on its sign, and span 0.77 eV (23% of ωB97M-V's).", "of_which_eV": {"spin–orbit": 0.0}}, "the_ion's_relaxation_from_the_neutral's_structure_in_ωB97M-V_eV": -0.73, "the_extra_electron's_orbital_in_the_relaxed_anion_in_ωB97M-V": {"percent_on": {"Ti 3d": 72, "Cl 3p": 14, "F 2p": 4, "beyond the free atoms' filled and partly filled shells": 10}, "rms_radius_Å": 1.3, "without_that_electron_it_is_a": "singlet"}}, "breaking": {"a_threshold_is": "The least energy that an electron has to bring, for two parts at rest in their lowest forms. An ion can appear later than that, since no barrier or rate of breaking is calculated, and attachment happens only at the molecule's resonances, which aren't calculated either. A negative threshold means that the step gives out energy. To break a bond into neutrals or an ion pair, an electron usually has to excite the molecule first, which can take several eV more than the energy given. Only the breaks that are listed were calculated, and another, such as one within a ligand or the loss of H2 or HX, may need less.", "breaks": [{"parts": [{"species": "TiFCl2", "name": "dichlorofluorotitanium", "spins": {"TiFCl2": "doublet", "TiFCl2⁺": "singlet", "TiFCl2⁻": "triplet"}, "in_ωB97M-V_eV": {"adiabatic ionisation energy": 9.3, "adiabatic electron affinity": 1.84}}, {"species": "F", "name": "fluorine atom", "spins": {"F": "doublet", "F⁺": "triplet", "F⁻": "singlet"}, "in_ωB97M-V_eV": {"adiabatic ionisation energy": 17.43, "adiabatic electron affinity": 3.34}}], "thresholds": [{"bond dissociation energy at 0 K": "TiF2Cl2 → TiFCl2 + F", "eV": {"ωB97M-V": 5.33, "PBE0-D3(BJ)": 5.38, "r²SCAN-D4": 5.83, "B2GP-PLYP-D3(BJ)": 5.55, "CCSD(T)": 5.6}, "agreement": "They agree on its sign, and span 0.50 eV (9% of ωB97M-V's).", "of_which_eV": {"zero-point": -0.09, "spin–orbit": 0.0}}, {"dissociative ionisation": "e⁻ + TiF2Cl2 → TiFCl2⁺ + F + 2 e⁻", "eV": {"ωB97M-V": 14.62, "PBE0-D3(BJ)": 14.5, "r²SCAN-D4": 14.63, "B2GP-PLYP-D3(BJ)": 14.54, "CCSD(T)": 14.66}, "agreement": "They agree on its sign, and span 0.16 eV (1% of ωB97M-V's).", "of_which_eV": {"zero-point": -0.06, "spin–orbit": 0.0}, "dissociation_energy_of_TiF2Cl2⁺_into_these_in_ωB97M-V_eV": 3.04}, {"dissociative ionisation": "e⁻ + TiF2Cl2 → TiFCl2 + F⁺ + 2 e⁻", "eV": {"ωB97M-V": 22.76, "PBE0-D3(BJ)": 22.81, "r²SCAN-D4": 23.35, "B2GP-PLYP-D3(BJ)": 22.92, "CCSD(T)": 22.93}, "agreement": "They agree on its sign, and span 0.59 eV (3% of ωB97M-V's).", "of_which_eV": {"zero-point": -0.09, "spin–orbit": 0.0}, "dissociation_energy_of_TiF2Cl2⁺_into_these_in_ωB97M-V_eV": 11.17}, {"dissociative attachment": "e⁻ + TiF2Cl2 → TiFCl2⁻ + F", "eV": {"ωB97M-V": 3.49, "PBE0-D3(BJ)": 3.63, "r²SCAN-D4": 4.26, "B2GP-PLYP-D3(BJ)": 3.83, "CCSD(T)": 3.92}, "agreement": "They agree on its sign, and span 0.77 eV (22% of ωB97M-V's).", "of_which_eV": {"zero-point": -0.12, "spin–orbit": 0.0}, "dissociation_energy_of_TiF2Cl2⁻_into_these_in_ωB97M-V_eV": 6.15}, {"dissociative attachment": "e⁻ + TiF2Cl2 → TiFCl2 + F⁻", "eV": {"ωB97M-V": 1.99, "PBE0-D3(BJ)": 2.16, "r²SCAN-D4": 2.54, "B2GP-PLYP-D3(BJ)": 2.2, "CCSD(T)": 2.26}, "agreement": "They agree on its sign, and span 0.55 eV (28% of ωB97M-V's).", "of_which_eV": {"zero-point": -0.09, "spin–orbit": 0.0}, "dissociation_energy_of_TiF2Cl2⁻_into_these_in_ωB97M-V_eV": 4.66}, {"ion pair": "e⁻ + TiF2Cl2 → TiFCl2⁺ + F⁻ + e⁻", "eV": {"ωB97M-V": 11.29, "PBE0-D3(BJ)": 11.28, "r²SCAN-D4": 11.34, "B2GP-PLYP-D3(BJ)": 11.19, "CCSD(T)": 11.32}, "agreement": "They agree on its sign, and span 0.15 eV (1% of ωB97M-V's).", "of_which_eV": {"zero-point": -0.06, "spin–orbit": 0.0}}]}, {"parts": [{"species": "TiF2Cl", "name": "chlorodifluorotitanium", "spins": {"TiF2Cl": "doublet", "TiF2Cl⁺": "singlet", "TiF2Cl⁻": "triplet"}, "in_ωB97M-V_eV": {"adiabatic ionisation energy": 9.39, "adiabatic electron affinity": 1.45}}, {"species": "Cl", "name": "chlorine atom", "spins": {"Cl": "doublet", "Cl⁺": "triplet", "Cl⁻": "singlet"}, "in_ωB97M-V_eV": {"adiabatic ionisation energy": 12.99, "adiabatic electron affinity": 3.59}}], "thresholds": [{"bond dissociation energy at 0 K": "TiF2Cl2 → TiF2Cl + Cl", "eV": {"ωB97M-V": 3.77, "PBE0-D3(BJ)": 3.91, "r²SCAN-D4": 4.28, "B2GP-PLYP-D3(BJ)": 4.0, "CCSD(T)": 3.99}, "agreement": "They agree on its sign, and span 0.51 eV (14% of ωB97M-V's).", "of_which_eV": {"zero-point": -0.07, "spin–orbit": -0.04}}, {"dissociative ionisation": "e⁻ + TiF2Cl2 → TiF2Cl⁺ + Cl + 2 e⁻", "eV": {"ωB97M-V": 13.16, "PBE0-D3(BJ)": 13.16, "r²SCAN-D4": 13.21, "B2GP-PLYP-D3(BJ)": 13.19, "CCSD(T)": 13.24}, "agreement": "They agree on its sign, and span 0.08 eV (1% of ωB97M-V's).", "of_which_eV": {"zero-point": -0.04, "spin–orbit": -0.04}, "dissociation_energy_of_TiF2Cl2⁺_into_these_in_ωB97M-V_eV": 1.57}, {"dissociative ionisation": "e⁻ + TiF2Cl2 → TiF2Cl + Cl⁺ + 2 e⁻", "eV": {"ωB97M-V": 16.75, "PBE0-D3(BJ)": 16.88, "r²SCAN-D4": 17.31, "B2GP-PLYP-D3(BJ)": 16.88, "CCSD(T)": 16.89}, "agreement": "They agree on its sign, and span 0.56 eV (3% of ωB97M-V's).", "of_which_eV": {"zero-point": -0.07, "spin–orbit": -0.01}, "dissociation_energy_of_TiF2Cl2⁺_into_these_in_ωB97M-V_eV": 5.17}, {"dissociative attachment": "e⁻ + TiF2Cl2 → TiF2Cl⁻ + Cl", "eV": {"ωB97M-V": 2.31, "PBE0-D3(BJ)": 2.5, "r²SCAN-D4": 3.04, "B2GP-PLYP-D3(BJ)": 2.62, "CCSD(T)": 2.66}, "agreement": "They agree on its sign, and span 0.73 eV (32% of ωB97M-V's).", "of_which_eV": {"zero-point": -0.1, "spin–orbit": -0.04}, "dissociation_energy_of_TiF2Cl2⁻_into_these_in_ωB97M-V_eV": 4.98}, {"dissociative attachment": "e⁻ + TiF2Cl2 → TiF2Cl + Cl⁻", "eV": {"ωB97M-V": 0.18, "PBE0-D3(BJ)": 0.39, "r²SCAN-D4": 0.71, "B2GP-PLYP-D3(BJ)": 0.49, "CCSD(T)": 0.47}, "agreement": "They agree on its sign, and span 0.53 eV (294% of ωB97M-V's).", "of_which_eV": {"zero-point": -0.07, "spin–orbit": 0.0}, "dissociation_energy_of_TiF2Cl2⁻_into_these_in_ωB97M-V_eV": 2.85}, {"ion pair": "e⁻ + TiF2Cl2 → TiF2Cl⁺ + Cl⁻ + e⁻", "eV": {"ωB97M-V": 9.57, "PBE0-D3(BJ)": 9.64, "r²SCAN-D4": 9.64, "B2GP-PLYP-D3(BJ)": 9.68, "CCSD(T)": 9.72}, "agreement": "They agree on its sign, and span 0.15 eV (2% of ωB97M-V's).", "of_which_eV": {"zero-point": -0.04, "spin–orbit": 0.0}}]}], "notes": ["In ωB97M-V the lowest dissociative ionisation here is e⁻ + TiF2Cl2 → TiF2Cl⁺ + Cl + 2 e⁻, at 13.16 eV. It's the lowest in the other methods too.", "In ωB97M-V the lowest dissociative attachment here is e⁻ + TiF2Cl2 → TiF2Cl + Cl⁻, at 0.18 eV. It's the lowest in the other methods too."]}, "structures": [{"species": "TiF2Cl2", "spin": "singlet", "in_ωB97X-D3(BJ)": {"parts": [{"part": "Ti", "count": 1, "Hirshfeld_charge_e": 0.63}, {"part": "F", "count": 2, "distances_Å": {"Ti–F": 1.735}, "Hirshfeld_charge_e": -0.2}, {"part": "Cl", "count": 2, "distances_Å": {"Ti–Cl": 2.168}, "Hirshfeld_charge_e": -0.12}], "angles_degrees": {"Cl–Ti–Cl": [110], "Cl–Ti–F": [109, 110], "F–Ti–F": [109]}, "zero_point_energy_eV": 0.213, "harmonic_wavenumbers_cm⁻¹": "126 159 168 192 208 463 530 778 809", "atoms_Å": "Ti 0.000 0.000 0.000; F 0.099 1.203 1.246; F -0.398 -1.525 0.725; Cl -1.544 0.555 -1.417; Cl 1.908 -0.157 -1.017"}}, {"species": "TiF2Cl2⁺", "spin": "doublet", "⟨S²⟩_in_ωB97M-V": 0.76, "starts_relaxed": {"by the learned potential": 22, "by DFT": 9}, "in_ωB97X-D3(BJ)": {"parts": [{"part": "Ti", "count": 1, "Hirshfeld_charge_e": 0.86, "Hirshfeld_spin": -0.02}, {"part": "F", "count": 2, "distances_Å": {"Ti–F": 1.697}, "Hirshfeld_charge_e": -0.12, "Hirshfeld_spin": 0.0}, {"part": "Cl", "count": 2, "distances_Å": {"Ti–Cl": 2.238}, "Hirshfeld_charge_e": 0.19, "Hirshfeld_spin": 0.51}], "angles_degrees": {"Cl–Ti–Cl": [73], "Cl–Ti–F": [116], "F–Ti–F": [114]}, "zero_point_energy_eV": 0.205, "harmonic_wavenumbers_cm⁻¹": "114 124 136 176 214 332 466 844 896", "atoms_Å": "Ti 0.000 0.000 0.000; F 0.080 1.259 1.136; F -0.271 -1.536 0.670; Cl -1.123 0.456 -1.882; Cl 1.499 0.084 -1.660"}}, {"species": "TiF2Cl2⁻", "spin": "doublet", "⟨S²⟩_in_ωB97M-V": 0.75, "starts_relaxed": {"by the learned potential": 22, "by DFT": 9}, "in_ωB97X-D3(BJ)": {"parts": [{"part": "Ti", "count": 1, "Hirshfeld_charge_e": 0.38, "Hirshfeld_spin": 0.9}, {"part": "F", "count": 2, "distances_Å": {"Ti–F": 1.822}, "Hirshfeld_charge_e": -0.32, "Hirshfeld_spin": 0.01}, {"part": "Cl", "count": 2, "distances_Å": {"Ti–Cl": 2.329}, "Hirshfeld_charge_e": -0.37, "Hirshfeld_spin": 0.04}], "angles_degrees": {"Cl–Ti–Cl": [110], "Cl–Ti–F": [106], "F–Ti–F": [122]}, "zero_point_energy_eV": 0.168, "harmonic_wavenumbers_cm⁻¹": "76 109 144 162 181 353 396 623 668", "atoms_Å": "Ti 0.000 0.000 0.000; F 0.157 1.348 1.216; F -0.417 -1.701 0.501; Cl -1.659 0.660 -1.496; Cl 2.047 -0.124 -1.105"}}], "notes_on_the_results": {"doubts": ["ωB97M-V is 0.43 eV from CCSD(T) for e⁻ + TiF2Cl2 → TiFCl2⁻ + F, so the main value is unsure.", "CCSD(T) is unsure, since its triples move it by 0.82 eV for e⁻ + TiF2Cl2 → TiFCl2⁻ + F (and over 0.6 eV for the anion's vertical detachment energy and 5 more thresholds).", "The singlet of TiF2Cl⁻ lies too close to its triplet to be sure of its spin."]}, "run_times": ["ωB97X-D3(BJ) relaxations of a neutral species, with its vibrations, and its single points in four functionals and with spin–orbit coupling, and its ions at that structure, its Hartree–Fock orbitals and its dipole in small fields, in PySCF, 5 runs (1 to 5 atoms): 14 to 508 s each on 4 vCPUs (AMD EPYC).", "CCSD(T) in a quadruple-zeta basis, in PySCF, 18 runs (4 to 5 atoms): 71 to 1,094 s each on 16 vCPUs (AMD EPYC, Intel Xeon).", "search over the ions' shapes, conformers and spins, with the learned potential OrbMol-v2, 3 runs (4 to 5 atoms): 14 to 30 s each on 4 vCPUs (AMD EPYC, Intel Xeon).", "ωB97X-D3(BJ) relaxations of a cation, with its vibrations, and its single points in four functionals and with spin–orbit coupling, in PySCF, 5 runs (1 to 5 atoms): 10 to 697 s each on 4 vCPUs (AMD EPYC).", "ωB97X-D3(BJ) relaxations of an anion, with its vibrations, and its single points in four functionals and with spin–orbit coupling, in PySCF, 5 runs (1 to 5 atoms): 13 to 1,034 s each on 4 vCPUs (AMD EPYC).", "CCSD(T) in a quadruple-zeta basis, in PySCF, 6 runs (1 atoms): 6 to 10 s each on 4 vCPUs (AMD EPYC)."]}